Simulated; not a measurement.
{"formula": "CoZr6Cl15", "space_group": "Im-3m", "property": "electronic permittivity and Born charges", "method": {"name": "HSE06 perturbation theory, with the ions held, on the structure from r²SCAN", "program": "dft", "known_error": "In our tests of HSE06 on 19 crystals without moments, the electronic permittivity was typically 2% from the measured one, and at worst 35% too low."}, "notes": ["The indices and the reflectance, at normal incidence, hold well below the gap and above the vibrations, and the polarisability is by Clausius and Mossotti's relation.", "Tensors have x along a and y in the plane of a and b, and a Born tensor is that of the atom at its site's listed position, with a row for each direction of the field. An element's sites are numbered in the structure's order.", "The structure's stability wasn't tested in HSE06.", "The remaining notes are on the crystal's structure and ground state.", "The gap of a halide in r²SCAN is typically 25 to 35% too narrow, by our tests."], "caution": "Some of these results are doubtful; see the notes after them.", "values": {"electronic_permittivity": 4.43, "refractive_index": 2.1, "principal_refractive_indices": [2.105, 2.105, 2.105], "birefringence": 0.0, "reflectance_below_the_gap": 0.127, "electronic_polarisability_Å3_per_formula_unit": 68.9, "electronic_permittivity_tensor": [[4.43, 0, 0], [0, 4.43, 0], [0, 0, 4.43]], "born_charges_e": [{"site": "Co", "mean": -4.08}, {"site": "Zr", "mean": 3.55, "tensor": [[4.8, 0, 0], [0, 2.93, 0], [0, 0, 2.93]]}, {"site": "Cl1", "mean": -1.99, "tensor": [[-4.78, 0, 0], [0, -0.6, 0], [0, 0, -0.6]]}, {"site": "Cl2", "mean": -0.94, "tensor": [[-0.35, 0, 0], [0, -1.23, -0.2], [0, -0.2, -1.23]]}]}, "structure": {"cell": {"a": 10.266}, "sites": [["Co", "2a", 0, 0, 0], ["Zr", "12e", 0.2392, 0, 0], ["Cl", "6b", 0, 0.5, 0.5], ["Cl", "24h", 0, 0.2476, 0.2476]], "relaxed_in": "r²SCAN", "starting_structure": "a calculated one from the Materials Project"}, "ground_state": {"method": "r²SCAN", "program": "dft", "energy_above_hull_meV_per_atom": 0, "magnetic_order": "none"}, "notes_on_the_results": {"notes": ["Where the gap without exact exchange is narrow or closed, as it is here, HSE06's electronic permittivity can be far off."]}, "run_times": {"this_property": ["HSE06 single point (22 atoms, 3×3×3 k-mesh): 27 s on 16 vCPUs (AMD EPYC).", "HSE06 DFPT permittivity and Born charges with their ground state (22 atoms, 3×3×3 k-mesh, further k-points of its own for the field's response): 95 s on 32 vCPUs (AMD EPYC).", "Together these used 58 vCPU-minutes."]}}